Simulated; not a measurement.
{"formula": "Cs2Li2NiF6", "space_group": "C2/m", "property": "magnetic ground state among collinear orders", "method": {"name": "r²SCAN+U (U = 2.4 eV on Ni)", "program": "dft", "known_error": "On oxides and halides with a U in our tests, it told rightly whether a magnet has a net moment or is an antiferromagnet in 158 of 184, missed measured ordered moments by 0.3 μB on average, and gave an order to 10 of 11 that really have none. Its competing phases and elements may have used any of our builds. Put on one zero, their energies agreed within 0.13 meV per atom in nine of ten, but about one magnetic run in fifty ended in another state."}, "notes": ["The moments are spins alone, and a site's is that within a sphere whose radius is about 0.4 of its atom's shortest bond.", "In our tests on five chlorides and bromides, the gap in r²SCAN with a U was up to 1.5 eV too narrow. We have tested no fluoride, whose gap may be several eV too narrow."], "caution": "Some of these results are doubtful; see the notes after them.", "values": {"magnetic_order": "ferromagnetic", "kind_of_order_is_decided_in_this_method": false, "net_moment_μB_per_formula_unit": 2.0, "magnetisation_T": 0.14, "site_moments_μB": {"Ni": 1.76}, "list_of_orders": [{"order": "spins opposed in none of the Ni–Ni pairs at 6.01 Å, all at 6.03 Å and all at 7.16 Å", "energy_meV_per_magnetic_atom": -0.1}, {"order": "spins opposed in 2/3 of the Ni–Ni pairs at 6.01 Å, none at 6.03 Å and all at 7.16 Å", "energy_meV_per_magnetic_atom": -0.1}, {"order": "spins opposed in 2/3 of the Ni–Ni pairs at 6.01 Å, half at 6.03 Å and none at 7.16 Å", "energy_meV_per_magnetic_atom": -0.1}, {"order": "spins opposed in 2/3 of the Ni–Ni pairs at 6.01 Å, all at 6.03 Å and none at 7.16 Å", "energy_meV_per_magnetic_atom": 0.0}, {"order": "parallel spins", "energy_meV_per_magnetic_atom": 0}]}, "structure": {"cell": {"a": 10.398, "b": 6.013, "c": 7.163, "beta": 133.24}, "sites": [["Cs", "4i", 0.228, 0, 0.7203], ["Li", "4i", 0.4934, 0, 0.3265], ["Ni", "2a", 0, 0, 0], ["F", "4i", 0.3005, 0, 0.3071], ["F", "8j", 0.0055, 0.2344, 0.8071]], "relaxed_in": "r²SCAN+U (U = 2.4 eV on Ni)", "starting_structure": "a calculated one from the Alexandria database"}, "ground_state": {"method": "r²SCAN+U", "program": "dft", "energy_above_hull_meV_per_atom": 64}, "notes_on_the_results": {"notes": ["By their coarse meshes of k-points, the list's energies can be several meV off.", "The lowest orders that were compared lie within 1 meV per magnetic atom of each other, so in this method the crystal would order only below about 10 K, if at all, unless other pairs of spins couple more strongly.", "The magnetic order is undecided, since the lowest states are too close to rank with confidence. One of them has opposed spins and no net moment, and the values are for another.", "No state is clearly lower than this one, of those found from seven collinear starts. The list's distances and energies, per Ni, are from rougher runs with fewer k-points, on the structure relaxed from parallel spins. With the full k-points, and relaxed only where that promised a gain, the best other state lies 0.1 meV per Ni lower. That is so slight that parallel spins are shown by convention. The gap depends on the order: in r²SCAN+U and on the same k-points, another state, with opposed spins and no net moment, has a gap that is 0.09 eV wider. The list leaves out further states, from 0.0 up."]}}